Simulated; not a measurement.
{"formula": "C17H11Cl2CuN3", "space_group": "P-1", "property": "electric field gradients and quadrupole couplings", "method": {"name": "r²SCAN+rVV10", "program": "dft", "known_error": "In our tests on 74 crystals, none a known magnet or with a U, 83 quadrupole couplings lay typically 10% from the measured ones, but small ones can be far off, and in four salts with nearly degenerate d orbitals Fe's Mössbauer splittings were mostly 1.6 to 3 times too large."}, "notes": ["The gradients are for atoms at rest. Vzz is the tensor's principal value of largest size. A coupling is the size of eQVzz/h, for the isotope's tabulated quadrupole moment Q (Stone, IAEA, INDC(NDS)-0833, 2021). A site's number counts its element's sites in the structure's order.", "The gradients are those of the magnetic state, whose order, uneven filling of the orbitals or slight distortion can give a site a gradient or an asymmetry that the structure's symmetry forbids. Where it makes a site's atoms differ, the largest is given. An NQR line leaves out the hyperfine field of that order, which would split it.", "Our tests had no ²H, and no ¹⁴N in a molecule. Where water or a CH₃, NH₃ or NH₄ group turns, a measured coupling is an average, and can be far smaller.", "The remaining notes are on the crystal's structure and ground state.", "r²SCAN binds monovalent Cu in halides too weakly against divalent Cu and the metal, by 0.3 to 0.5 eV for each Cu atom in our tests against measurement. So it makes the real CuCl, CuBr and CuI unstable, and halides with less Cu too stable.", "Without a U, the gap in r²SCAN+rVV10 of a compound with moments on an open d shell can be several times too narrow.", "r²SCAN+rVV10 can choose the wrong magnetic order, or give one to a crystal that really has none."], "caution": "Some of these results are doubtful; see the notes after them.", "values": {"sites": {"Cu": {"Vzz_1e21_V_per_m2": -14.4, "asymmetry": 0.8, "Vzz_axis": "at 79° to its shortest bond (to N)", "isotope": "63Cu", "quadrupole_coupling_size_MHz": 76.6, "highest_NQR_line_MHz": 42.2}, "C1": {"Vzz_1e21_V_per_m2": -2.4, "asymmetry": 0.84}, "C2": {"Vzz_1e21_V_per_m2": 2.89, "asymmetry": 0.12}, "C3": {"Vzz_1e21_V_per_m2": 3.26, "asymmetry": 0.42}, "C4": {"Vzz_1e21_V_per_m2": -2.32, "asymmetry": 0.79}, "C5": {"Vzz_1e21_V_per_m2": 3.97, "asymmetry": 0.21}, "C6": {"Vzz_1e21_V_per_m2": 2.37, "asymmetry": 0.81}, "C7": {"Vzz_1e21_V_per_m2": 3.09, "asymmetry": 0.44}, "C8": {"Vzz_1e21_V_per_m2": 3.23, "asymmetry": 0.83}, "C9": {"Vzz_1e21_V_per_m2": 2.84, "asymmetry": 0.33}, "C10": {"Vzz_1e21_V_per_m2": -2.31, "asymmetry": 0.81}, "C11": {"Vzz_1e21_V_per_m2": 2.86, "asymmetry": 0.1}, "C12": {"Vzz_1e21_V_per_m2": 3.39, "asymmetry": 0.73}, "C13": {"Vzz_1e21_V_per_m2": 3.2, "asymmetry": 0.09}, "C14": {"Vzz_1e21_V_per_m2": 3.52, "asymmetry": 0.21}, "C15": {"Vzz_1e21_V_per_m2": 3.34, "asymmetry": 0.21}, "C16": {"Vzz_1e21_V_per_m2": 3.24, "asymmetry": 0.23}, "C17": {"Vzz_1e21_V_per_m2": 3.99, "asymmetry": 0.05}, "N1": {"Vzz_1e21_V_per_m2": -5.63, "asymmetry": 0.01, "isotope": "14N", "quadrupole_coupling_size_MHz": 2.78, "highest_NQR_line_MHz": 2.1}, "N2": {"Vzz_1e21_V_per_m2": -5.89, "asymmetry": 0.06, "isotope": "14N", "quadrupole_coupling_size_MHz": 2.91, "highest_NQR_line_MHz": 2.23}, "N3": {"Vzz_1e21_V_per_m2": -5.6, "asymmetry": 0.05, "isotope": "14N", "quadrupole_coupling_size_MHz": 2.77, "highest_NQR_line_MHz": 2.11}, "H1": {"Vzz_1e21_V_per_m2": 2.76, "asymmetry": 0.06, "isotope": "2H", "quadrupole_coupling_size_MHz": 0.19, "highest_NQR_line_MHz": 0.146}, "H2": {"Vzz_1e21_V_per_m2": 2.77, "asymmetry": 0.05, "isotope": "2H", "quadrupole_coupling_size_MHz": 0.191, "highest_NQR_line_MHz": 0.146}, "H3": {"Vzz_1e21_V_per_m2": 2.69, "asymmetry": 0.05, "isotope": "2H", "quadrupole_coupling_size_MHz": 0.186, "highest_NQR_line_MHz": 0.142}, "H4": {"Vzz_1e21_V_per_m2": 2.69, "asymmetry": 0.07, "isotope": "2H", "quadrupole_coupling_size_MHz": 0.186, "highest_NQR_line_MHz": 0.143}, "H5": {"Vzz_1e21_V_per_m2": 2.81, "asymmetry": 0.06, "isotope": "2H", "quadrupole_coupling_size_MHz": 0.194, "highest_NQR_line_MHz": 0.149}, "H6": {"Vzz_1e21_V_per_m2": 2.86, "asymmetry": 0.08, "isotope": "2H", "quadrupole_coupling_size_MHz": 0.197, "highest_NQR_line_MHz": 0.152}, "H7": {"Vzz_1e21_V_per_m2": 2.8, "asymmetry": 0.06, "isotope": "2H", "quadrupole_coupling_size_MHz": 0.194, "highest_NQR_line_MHz": 0.148}, "H8": {"Vzz_1e21_V_per_m2": 2.79, "asymmetry": 0.06, "isotope": "2H", "quadrupole_coupling_size_MHz": 0.193, "highest_NQR_line_MHz": 0.148}, "H9": {"Vzz_1e21_V_per_m2": 2.89, "asymmetry": 0.05, "isotope": "2H", "quadrupole_coupling_size_MHz": 0.2, "highest_NQR_line_MHz": 0.152}, "H10": {"Vzz_1e21_V_per_m2": 2.75, "asymmetry": 0.06, "isotope": "2H", "quadrupole_coupling_size_MHz": 0.19, "highest_NQR_line_MHz": 0.146}, "H11": {"Vzz_1e21_V_per_m2": 2.78, "asymmetry": 0.03, "isotope": "2H", "quadrupole_coupling_size_MHz": 0.192, "highest_NQR_line_MHz": 0.146}, "Cl1": {"Vzz_1e21_V_per_m2": 12.2, "asymmetry": 0.02, "isotope": "35Cl", "quadrupole_coupling_size_MHz": 24.1, "highest_NQR_line_MHz": 12.1}, "Cl2": {"Vzz_1e21_V_per_m2": 7.68, "asymmetry": 0.09, "isotope": "35Cl", "quadrupole_coupling_size_MHz": 15.2, "highest_NQR_line_MHz": 7.6}}}, "structure": {"cell": {"a": 7.245, "b": 8.773, "c": 11.977, "alpha": 103.78, "beta": 98.34, "gamma": 101.28}, "sites": [["Cu", "2i", 0.0054, 0.2349, 0.2164], ["C", "2i", 0.0176, 0.9523, 0.2859], ["C", "2i", 0.0244, 0.2107, 0.7139], ["C", "2i", 0.0691, 0.7487, 0.3846], ["C", "2i", 0.1466, 0.0747, 0.3792], ["C", "2i", 0.1581, 0.3189, 0.8119], ["C", "2i", 0.1802, 0.098, 0.8962], ["C", "2i", 0.1952, 0.8655, 0.4745], ["C", "2i", 0.2035, 0.7645, 0.0208], ["C", "2i", 0.2348, 0.2636, 0.9027], ["C", "2i", 0.239, 0.0154, 0.9833], ["C", "2i", 0.238, 0.0321, 0.4748], ["C", "2i", 0.2816, 0.3461, 0.4585], ["C", "2i", 0.3271, 0.8316, 0.1294], ["C", "2i", 0.3605, 0.1599, 0.5656], ["C", "2i", 0.3622, 0.0908, 0.0911], ["C", "2i", 0.3793, 0.3164, 0.5582], ["C", "2i", 0.4072, 0.9969, 0.1647], ["N", "2i", 0.0599, 0.9964, 0.802], ["N", "2i", 0.1608, 0.8536, 0.9496], ["N", "2i", 0.1708, 0.2279, 0.3698], ["H", "2i", 0.0355, 0.6237, 0.3868], ["H", "2i", 0.134, 0.6366, -0.0099], ["H", "2i", 0.1986, 0.4454, 0.8136], ["H", "2i", 0.2611, 0.8315, 0.5494], ["H", "2i", 0.2919, 0.468, 0.4512], ["H", "2i", 0.3326, 0.3464, 0.9797], ["H", "2i", 0.3546, 0.7524, 0.1836], ["H", "2i", 0.4228, 0.2201, 0.1184], ["H", "2i", 0.4355, 0.1349, 0.6418], ["H", "2i", 0.4661, 0.4175, 0.6293], ["H", "2i", 0.5058, 0.0565, 0.248], ["Cl", "2i", 0.2008, 0.4517, 0.189], ["Cl", "2i", 0.2378, 0.6603, 0.6938]], "relaxed_in": "r²SCAN+rVV10", "starting_structure": "a measured one from the Crystallography Open Database"}, "ground_state": {"method": "r²SCAN+rVV10", "program": "dft", "energy_above_hull_meV_per_atom": 224, "magnetic_order": "antiferromagnetic", "kind_of_order_is_decided_in_this_method": false}, "notes_on_the_results": {"notes": ["By Löwdin's projections, Cu's d orbitals hold 9.32 electrons, and dxy + dx²−y² − (dxz + dyz)/2 − dz² is −0.52, with z along the axis of Vzz. These counts move charge from anions to cations, so they compare only between sites with like neighbours, and to about 0.03 electron. A positive imbalance makes Vzz more positive, but uneven p orbitals, which aren't counted, often outweigh it.", "Where the asymmetry is near 1, Vzz's sign and axis say little.", "The remaining notes are on the crystal's structure and ground state.", "The magnetic order is undecided, since the lowest states are too close to rank with confidence.", "The gap depends on the order: in r²SCAN+rVV10 and on the same k-points, another state, with a net moment of 1.0 μB per formula unit, has a gap that is 0.06 eV narrower."]}, "run_times": {"this_property": ["r²SCAN+rVV10 single point with electric field gradients (68 atoms, 60 k-points, spin-polarised): 3.5 min on 16 vCPUs (Intel Xeon).", "r²SCAN+rVV10 single point (68 atoms, 60 k-points, spin-polarised): 5.1 min on 16 vCPUs (Intel Xeon).", "Together these used 2.3 vCPU-hours."]}}